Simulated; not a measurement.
{"formula": "FeSc2S4", "space_group": "Fd-3m", "property": "orbital make-up of the electronic states", "method": {"name": "r²SCAN, with Löwdin's projections of the states", "program": "our DFT code", "known_error": "In our tests on 61 crystals, our DFT code and VASP agreed within 0.05 eV on a centre and 1 point on a share nine times in ten, but another choice of orbitals often changes a share by 10 to 60% of itself, and typically moves a centre by 0.1 eV, or by 0.3 for an early metal's d and 0.7 for a metal's p."}, "notes": ["Our DFT code projects the states on free atoms' orbitals, made orthogonal by Löwdin's method, and our own script averages over energy, so counts and shares are approximate.", "The remaining notes are on the crystal's structure and ground state.", "r²SCAN can choose the wrong magnetic order, or give one to a crystal that really has none."], "caution": "The crystal's structure or ground state is in some doubt; see the notes after the results.", "structure": {"origin_choice": 2, "cell": {"a": 10.501}, "sites": [["Fe", "8a", 0.125, 0.125, 0.125], ["Sc", "16d", 0.5, 0.5, 0.5], ["S", "32e", 0.2544, 0.2544, 0.2544]], "relaxed_in": "r²SCAN", "starting_structure": "a measured one from the Crystallography Open Database"}, "values": {"filled_shells": null, "shares_of_the_band_edges_percent": null}, "ground_state": {"method": "r²SCAN", "program": "our DFT code", "energy_above_hull_meV_per_atom": 29, "magnetic_order": "antiferromagnetic"}, "notes_on_the_results": {"notes": ["A run for this analysis departs from the ground state's: the gap between the same k-points is 0.04 eV in place of 0.22. So one of the two isn't converged, or they are in different states. For that reason its figures, which follow, don't count as the crystal's values. Filled states per atom, of the shells that this analysis covers, with their centre, and in brackets their mean energies around the 10% and the 90% mark: Fe 3d, 5.8 electrons at −3.73 eV (−5.20 to −1.40); Sc 3d, 1.6 electrons at −3.86 eV (−10.45 to −2.12); S 3p, 4.9 electrons at −3.46 eV (−5.16 to −1.95). Energies are from the valence-band top, and states are counted down to −12 eV, or −17 for Sc 3d and S 3p. A shell may have gaps between its marks, and a little weight in a distant band can pull either one far out. The d shell of Sc is wide enough to take in part of its neighbours' states, so its count can be too high.", "A run for this analysis departs from the ground state's: the gap between the same k-points is 0.04 eV in place of 0.22. So one of the two isn't converged, or they are in different states. For that reason its figures, which follow, don't count as the crystal's values. States within 0.3 eV of the valence-band top: 80% Fe 3d, 11% Sc 3d, 5% S 3p and 3% in other orbitals. The highest filled state itself is 88% Fe 3d, 6% Sc 3d, 3% S 3p and 3% in other orbitals. The d shell of Sc is wide enough to take in part of its neighbours' states, so its share can be too high. States within 0.3 eV of the conduction-band bottom: 83% Fe 3d, 7% Sc 3d, 7% S 3p and 3% in other orbitals. The lowest empty state itself is 88% Fe 3d, 5% Sc 3d, 4% S 3p and 3% in other orbitals. The analysis covers only Fe 3d, Sc 3d and S 3p, so any other shell, such as the s of Fe and Sc, counts among the other orbitals, however large its part.", "The remaining notes are on the crystal's structure and ground state.", "In its magnetic order, a distortion strains the crystal by up to 0.5% and shifts atoms by up to 0.02 Å, which is averaged out in the structure that is given.", "Calculated moments can open a gap as narrow as this crystal's in one that is really a metal, as r²SCAN's do in TaSe₂, though a real gap may also be wider."]}, "run_times": {"this_property": ["Our DFT code, r²SCAN single point with density of states, 2 runs (28 atoms, 384-point k-mesh for the density of states, spin-polarised): 56 s (48 k-points) and 2.1 min (144 k-points) on 16 vCPUs (AMD EPYC)."]}}